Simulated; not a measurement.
{"formula": "SrAu5In2", "space_group": "Immm", "property": "relaxed structure and formation energy", "method": {"name": "r²SCAN", "program": "dft", "known_error": "On alloys and other crystals with few anions or none in our tests, it missed measured formation enthalpies by 0.05 eV per atom and volumes by 1.5% on average. Its competing phases and elements may have used any of our builds. Put on one zero, their energies agreed within 0.13 meV per atom in nine of ten, but about one magnetic run in fifty ended in another state."}, "notes": ["A learned potential took the relaxation's first steps, and DFT finished it. No distortion of lower symmetry was looked for, except any that an order of spins or orbitals brings, so the crystal may be unstable against one.", "The values with spin–orbit coupling rest on a further run, with no atom moved. All the others leave it out.", "The hull is built from a list of measured and predicted phases of these elements, in the same method. Most of those were relaxed by a learned potential and then loosely by DFT, which in a few left the potential's cell as it was.", "In our tests the cohesive energies of 22 transition metals missed by 0.4 eV per atom on average, and a compound carries its elements' errors in proportion.", "The states at the Fermi level are averaged over about 0.1 eV.", "A label such as Au1 counts that element's sites, in the structure's order.", "The formation energy is relative to fcc Sr (ferromagnetic in r²SCAN, unlike the real metal; the moments lower that metal by about 8 meV per Sr atom), fcc Au and tetragonal In.", "Our list of phases has no other structure of this formula, so none was compared."], "structure": {"cell": {"a": 4.272, "b": 7.073, "c": 11.992}, "sites": [["Sr", "2a", 0, 0, 0], ["Au", "2d", 0.5, 0, 0.5], ["Au", "8l", 0, 0.2014, 0.3798], ["In", "4j", 0.5, 0, 0.2606]], "relaxed_in": "r²SCAN", "before_relaxation": {"source": "a calculated one from the Alexandria database", "space_group": "Immm", "cell": {"a": 4.369, "b": 7.125, "c": 12.014}, "sites": [["Sr", "2a", 0, 0, 0], ["Au", "2d", 0.5, 0, 0.5], ["Au", "8l", 0, 0.2011, 0.379], ["In", "4j", 0.5, 0, 0.2617]]}}, "values": {"formation_energy_eV_per_atom": -0.43, "energy_above_hull_meV_per_atom": 47, "cohesive_energy_eV_per_atom": 3.39, "band_gap_eV": 0.0, "states_at_fermi_level_per_eV_per_atom": 0.3, "unenhanced_sommerfeld_coefficient_mJ_per_K2_per_mol_of_atoms": 0.7, "density_g_per_cm3": 11.93, "volume_Å3_per_atom": 22.65, "magnetic_order": "none", "formation_energy_with_spin_orbit_eV_per_atom": -0.426, "band_gap_with_spin_orbit_eV": 0.0, "states_at_fermi_level_with_spin_orbit_per_eV_per_atom": 0.31, "dimensions_of_bonding": 3, "is_polar": false, "nearest_neighbours_Å": {"Au–In": 2.7, "Sr–Au": 3.33}, "neighbours": {"Sr": "10 Au (8 at 3.33 and 2 at 3.54 Å) and 4 In at 3.79 Å", "Au1": "2 In at 2.87 Å, 8 Au at 2.94 Å and 2 Sr at 3.54 Å [cuboctahedron]", "Au2": "3 In (1 at 2.70 and 2 at 2.94 Å), 4 Au (1 at 2.85, 1 at 2.88 and 2 at 2.94 Å) and 2 Sr at 3.33 Å", "In": "7 Au (2 at 2.70, 1 at 2.87 and 4 at 2.94 Å) and 2 Sr at 3.79 Å"}, "lowest_mixture_of_other_formulas": [{"formula": "SrAu5In", "space_group": "I-4m2", "share_of_atoms": 0.656, "formation_energy_eV_per_atom": -0.485, "structure_is_from": "the Materials Project"}, {"formula": "SrAu3In3", "space_group": "Pmmn", "share_of_atoms": 0.219, "formation_energy_eV_per_atom": -0.562, "structure_is_from": "the Materials Project"}, {"formula": "AuIn", "space_group": "Cmcm", "share_of_atoms": 0.125, "formation_energy_eV_per_atom": -0.28, "structure_is_from": "our own calculations"}], "energy_above_that_mixture_meV_per_atom": 47}, "notes_on_the_results": {"notes": ["No lower state came from starting with parallel spins."]}, "run_times": {"relaxation_and_ground_state": ["The learned potential PET-MAD, first guess at the structure, which DFT may not use (8 atoms): 11 s on 4 vCPUs (AMD EPYC).", "r²SCAN single point, 5 runs (8 atoms): from 11 s (192 k-points, light settings) to 24 s (480 k-points) on 4 vCPUs (AMD EPYC), summing to 86 s.", "r²SCAN relaxation, 2 runs (8 atoms): 13 s (240 k-points, 6 steps) and 14 s (480 k-points, 5 steps) on 16 vCPUs (AMD EPYC).", "r²SCAN single point with band energies (8 atoms, 240 k-points, bands at 192 k-points): 13 s on 16 vCPUs (AMD EPYC).", "r²SCAN single point with density of states (8 atoms, 135 k-points, 1,080-point k-mesh for the density of states): 10 s on 16 vCPUs (AMD EPYC).", "r²SCAN+SOC single point with density of states (8 atoms, 135 k-points, 1,080-point k-mesh for the density of states): 26 s on 16 vCPUs (AMD EPYC).", "Together these used 27 vCPU-minutes."]}}